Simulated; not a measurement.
{"formula": "SrAg4Al6", "space_group": "P-6m2", "property": "Bader charges", "method": {"name": "r²SCAN, with Bader's analysis of the density", "program": "our DFT code", "known_error": "In our tests on over 100 crystals, our DFT code's and VASP's mean charges of an element differed by 0.01 e in the median, and by about 0.3 e at most, in perchlorates, where our DFT code's match a calculation with all the electrons."}, "notes": ["Sites are numbered by element in the order of the structure's list, and are given only where an element's atoms differ by 0.05 e or more.", "A Bader charge is not an oxidation state: in a salt it's usually smaller, and in an alloy it also counts how the atoms share the space.", "Our own script averages the atoms' charges, and gives any maximum of the density on a bond between two like atoms of a non-metal or metalloid to those atoms.", "Electrons between the atoms, as in an electride, count as an atom's unless the density has a maximum there."], "structure": {"cell": {"a": 7.466, "c": 4.277}, "sites": [["Sr", "1a", 0, 0, 0], ["Ag", "1c", "1/3", "2/3", 0], ["Ag", "3k", 0.7972, 0.2028, 0.5], ["Al", "3j", 0.5369, 0.4631, 0], ["Al", "3k", 0.2054, 0.7946, 0.5]], "relaxed_in": "r²SCAN", "starting_structure": "a calculated one from the Alexandria database"}, "values": {"mean_charges_e": {"Sr": 1.37, "Ag": -1.86, "Al": 1.01}, "charges_of_unlike_sites_e": {"Ag1": -2.75, "Ag2": -1.56}, "mean_basin_volumes_Å3": {"Sr": 19.2, "Ag": 27.4, "Al": 13.0}}, "ground_state": {"method": "r²SCAN", "program": "our DFT code", "energy_above_hull_meV_per_atom": 17, "magnetic_order": "none"}, "run_times": {"this_property": ["Our DFT code, r²SCAN single point with Bader charges (11 atoms, 588 k-points): 33 s on 4 vCPUs (AMD EPYC)."]}}